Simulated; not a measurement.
{"formula": "Pd4Cu5Au2", "space_group": "C2/m", "property": "plasma frequency and Fermi velocity", "method": {"name": "r²SCAN", "program": "The DFT code and BoltzTraP2 26.3.1", "known_error": "In our tests on 28 metals, its plasma frequencies missed the measured ones by 13% in the median and were mostly too high, most of all in the magnets Fe and FeSn, at 1.7 and 2.6 times the measured."}, "notes": ["BoltzTraP2 interpolated the bands from 8359 irreducible k-points. The sums over the Fermi surface are at 300 K, without spin–orbit coupling. The plasma frequency is Drude's, unscreened. All electrons are taken to have one mean free path λ, which isn't calculated. Correlations that make electrons heavier are left out."], "values": {"plasma_frequency_eV": 5.57, "rms_fermi_velocity_1e5_m_per_s": 6.87, "resistivity_times_mean_free_path_1e-16_ohm_m2": 11.9, "lowest_plasma_frequency_eV": 5.04, "highest_plasma_frequency_eV": 5.95, "resistivity_times_mean_free_path_along_best_axis_1e-16_ohm_m2": 11.1, "resistivity_times_mean_free_path_along_worst_axis_1e-16_ohm_m2": 13.4}, "structure": {"cell": {"a": 13.482, "b": 3.877, "c": 6.165, "beta": 108.15}, "sites": [["Pd", "4i", 0.1776, 0, 0.9077], ["Pd", "4i", 0.3665, 0, 0.8234], ["Cu", "2a", 0, 0, 0], ["Cu", "4i", 0.273, 0, 0.3568], ["Cu", "4i", 0.4534, 0, 0.2737], ["Au", "4i", 0.0932, 0, 0.4496]], "relaxed_in": "r²SCAN", "starting_structure": "a calculated one from the Alexandria database"}, "ground_state": {"method": "r²SCAN", "program": "dft", "energy_above_hull_meV_per_atom": 37, "magnetic_order": "none"}, "notes_on_the_results": {"notes": ["The plasma frequency is 5.95 eV at 26° from the normal to the ab plane, 5.67 at 5° from [10−1] and 5.04 along b, with a root mean square of 5.57. On their own k-mesh, these sums have 0.35 states per eV and atom at the Fermi level.", "The resistivity times λ is 11.1 × 10⁻¹⁶ Ω m² at 7° from c, 11.4 at 7° from the normal to the bc plane and 13.4 along b, with a harmonic mean of 11.9."]}, "run_times": {"this_property": ["r²SCAN single point with band energies, 23 runs (11 atoms, 336 k-points): from 15 s (bands at 146 k-points) to 53 s (bands at 537 k-points) on 16 vCPUs, summing to 11 min.", "BoltzTraP2, band interpolation and Boltzmann transport, 4 runs (11 atoms): from 8 s (6 bands, 146 irreducible k-points) to 51 s (7 bands, 2,974 irreducible k-points) on 4 vCPUs (AMD EPYC), summing to 81 s.", "BoltzTraP2, band interpolation and Boltzmann transport (11 atoms, 7 bands, 8,359 irreducible k-points): 3.2 min on 32 vCPUs (AMD EPYC).", "Together these used 4.7 vCPU-hours."]}}